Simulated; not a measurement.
{"molecule": "Ir(OAc)2", "what": "How bis(acetato)iridium ionises, takes up an electron and breaks into ions, in the gas", "formula": "C4H6IrO4", "ligands": {"OAc": "acetato"}, "about": "Each species is calculated as one molecule in vacuum, in its lowest form found. Molecules are chosen to fill series, and some have never been made.", "series": ["The ions of M(OAc)2, in the gas", "The ions of IrX2, in the gas", "The ions of Ir(OAc)ₙ, in the gas", "Ions by the loss of OAc from M(OAc)2, in the gas", "Ions by the loss of X from IrX2, in the gas", "Ions by the loss of OAc from Ir(OAc)ₙ, in the gas"], "method": {"program": "PySCF 2.15.1, with density fitting. Our own code converges most of its orbitals, by direct minimisation, moves the atoms, and does some of its sums in a faster order.", "structures": "Relaxed in ωB97X-D3(BJ) and def2-TZVP (def2-SVP on C and H past 12 atoms), with core potentials beyond Kr, and with diffuse s and p functions for an anion. Differences of its forces gave the harmonic vibrations. Hirshfeld's charges and spins rest on spherical, spin-restricted Hartree–Fock atoms in their ground configurations, with fractional fillings.", "search": "A neutral's shapes, conformers and spins were searched with the learned potential OrbMol-v2, and then with DFT. Each ion was relaxed in its likely spins, first in def2-SVP, from the neutral's structure, from forms that the potential proposed and, with up to 8 atoms, from stretched and bent ones. It's the lowest form that any start reached, even if its bonds changed. Other isomers weren't searched for, and may lie lower.", "energies": "Differences of single points on those structures, with all electrons and scalar relativity (X2C), in x2c-TZVPPall with diffuse s, p and d functions (on H, x2c-TZVPall with a diffuse s). Each electronic state is the lowest found in ωB97X-D3(BJ), and the other methods start from it. Open shells are unrestricted, and so is a singlet where that was found to lower it. The main method is ωB97M-V, whose VV10 term is added after convergence, and B2GP-PLYP is a double hybrid. Each species has the spin that is lowest in ωB97M-V, unless all three other functionals put another lower. PBE0, and r²SCAN more so, tend to spread a hole or an extra electron too widely, which makes such ions too stable. An anion counts only if it holds its electron, in ωB97M-V and at its own structure, since the energy of one that doesn't depends on the basis.", "shared_terms": "Every method's value includes the same spin–orbit shift, from two-component X2C with Boettger's screening, in a split-valence basis, with 30% exact and 70% non-collinear Slater exchange, whose spin part is scaled where a transition metal's spin would otherwise change. In tests that scaling itself lowered a state by up to 0.14 eV (2% of an ionisation energy), and which states had it isn't recorded. The shift can also miss much of a degenerate level's lowering, which matters most in small radicals of heavy metals. Adiabatic values and thresholds are for 0 K, with the same unscaled zero-point energies. Vertical ones have none. An affinity is positive where the anion lies below the neutral.", "neutrals_whose_search_was_refined_in_PBE0-D3(BJ)_in_dft": ["Ir(OAc)2", "OAc"]}, "checks_against_measurements": ["On 24 measured vertical ionisation energies of transition metals' compounds (d⁰ and d¹⁰ halides and oxides, metallocenes and two carbonyls), ωB97M-V is off by a mean of 0.22 eV (2.3%), which passes the limit of 5% that was set beforehand, as do its trends. It had no case like this one, so this counts as unchecked.", "On 23 measured adiabatic ionisation energies of transition metals' compounds (small oxides, carbonyls, Cp compounds and three monofluorides), ωB97M-V is off by a mean of 0.22 eV (2.9%), which passes the limit of 5% that was set beforehand, as do its trends. It had no case like this one, so this counts as unchecked.", "On 36 measured adiabatic electron affinities of transition metals' compounds (mostly oxides and carbonyls, with only two halides), ωB97M-V is off by a mean of 0.20 eV (9.8%), which passes the limit of 12% that was set beforehand, as do its trends. It had no case like this one, so this counts as unchecked.", "On 14 measured vertical detachment energies (two thirds of them of metal halides' closed-shell anions), ωB97M-V is off by a mean of 0.13 eV (2.7%), but that is too few to judge. It gave no value for 1 more. Its mean signed error is -2.0%, and its largest is 0.22 eV. Its differences between related molecules are 17% off, and 5 of the 5 that are clearly not zero have the right sign. The other methods' mean errors are PBE0-D3(BJ) 11.1% on 14, r²SCAN-D4 15.0% on 14, B2GP-PLYP-D3(BJ) 5.4% on 14, CCSD(T) 1.2% on 14.", "On 16 measured thresholds of dissociative ionisation (of halomethanes, three hydrides and three carbonyls), ωB97M-V is off by a mean of 0.25 eV (2.1%), which passes the limit of 3% that was set beforehand, as do its trends. It had no case like this one, so this counts as unchecked.", "Vertical affinities and the other thresholds have no check of their own."], "check_of_the_search": "120 of these molecules, of up to 25 atoms, were drawn at random and calculated again from other starts, with twice the search. Of 63 main-group ones, 59 kept their ionisation energies and adiabatic affinity within 0.05 eV (about 0.5% of an ionisation energy), and in 1 a value changed by over 0.2 eV or only one search found the ion. Of 57 with a transition metal, 54 kept their ionisation energies and adiabatic affinity within 0.05 eV (about 0.5% of an ionisation energy), and in none a value changed by over 0.2 eV or only one search found the ion.", "check_in_a_second_code": "Psi4 1.11 repeated ωB97M-V's single points for 56 small molecules drawn at random, from its own first guess and with no search for the electronic state. Of 99 adiabatic ionisation energies and affinities, 88 agree within 0.02 eV (about 0.2% of an ionisation energy, or 1% of an affinity), and 9 differ by over 0.1 eV. In 8 of those Psi4's total energies are the higher, as they would be if it stopped in a higher state. The median difference is 0.3 meV. ", "doubts": ["Some of these results are doubtful; see the notes after them."], "ionisation": {"vertical_ionisation_energy": {"eV": {"ωB97M-V": 8.19, "PBE0-D3(BJ)": 8.02, "r²SCAN-D4": 7.91, "B2GP-PLYP-D3(BJ)": 8.22}, "agreement": "They agree on its sign, and span 0.31 eV (4% of ωB97M-V's).", "of_which_eV": {"spin–orbit": -0.14}}, "adiabatic_ionisation_energy": {"eV": {"ωB97M-V": 7.98, "PBE0-D3(BJ)": 7.85, "r²SCAN-D4": 7.72, "B2GP-PLYP-D3(BJ)": 8.0}, "agreement": "They agree on its sign, and span 0.28 eV (4% of ωB97M-V's).", "of_which_eV": {"zero-point": -0.02, "spin–orbit": -0.16}}, "the_ion's_relaxation_from_the_neutral's_structure_in_ωB97M-V_eV": -0.18, "the_orbital_that_is_emptied_in_ωB97M-V": {"percent_on": {"Ir 5d": 79, "Ir 6s": 12, "C 2p": 4}, "rms_radius_Å": 1.3, "without_that_electron_it_is_a": "triplet"}}, "attachment": {"vertical_electron_affinity": {"eV": {"ωB97M-V": 0.95, "PBE0-D3(BJ)": 1.0, "r²SCAN-D4": 1.03, "B2GP-PLYP-D3(BJ)": 1.18}, "agreement": "They agree on its sign, and span 0.23 eV (24% of ωB97M-V's).", "of_which_eV": {"spin–orbit": -0.2}}, "adiabatic_electron_affinity": {"eV": {"ωB97M-V": 1.16, "PBE0-D3(BJ)": 1.11, "r²SCAN-D4": 1.11, "B2GP-PLYP-D3(BJ)": 1.29}, "agreement": "They agree on its sign, and span 0.18 eV (16% of ωB97M-V's).", "of_which_eV": {"zero-point": 0.03, "spin–orbit": -0.16}}, "anion's_vertical_detachment_energy": {"eV": {"ωB97M-V": 1.29, "PBE0-D3(BJ)": 1.29, "r²SCAN-D4": 1.28, "B2GP-PLYP-D3(BJ)": 1.47}, "agreement": "They agree on its sign, and span 0.19 eV (15% of ωB97M-V's).", "of_which_eV": {"spin–orbit": -0.23}}, "the_ion's_relaxation_from_the_neutral's_structure_in_ωB97M-V_eV": -0.14, "the_extra_electron's_orbital_in_the_relaxed_anion_in_ωB97M-V": {"percent_on": {"Ir 5d": 94, "O 2p": 5}, "rms_radius_Å": 1.1, "without_that_electron_it_is_a": "doublet"}}, "breaking": {"a_threshold_is": "The least energy that an electron has to bring, for two parts at rest in their lowest forms. An ion can appear later than that, since no barrier or rate of breaking is calculated, and attachment happens only at the molecule's resonances, which aren't calculated either. A negative threshold means that the step gives out energy. To break a bond into neutrals or an ion pair, an electron usually has to excite the molecule first, which can take several eV more than the energy given. Only the breaks that are listed were calculated, and another, such as one within a ligand or the loss of H2 or HX, may need less.", "breaks": [{"parts": [{"species": "Ir(OAc)", "name": "(acetato)iridium", "spins": {"Ir(OAc)": "triplet", "Ir(OAc)⁺": "doublet", "Ir(OAc)⁻": "doublet"}, "in_ωB97M-V_eV": {"adiabatic ionisation energy": 7.61, "adiabatic electron affinity, to Ir(OAc)⁻ (rearranged)": 1.75}, "notes": ["Ir(OAc)⁻ has 1 stretched or broken Ir–O bond (4.08 Å)."]}, {"species": "OAc", "name": "the neutral radical of the acetato ligand", "spins": {"OAc": "doublet", "OAc⁺": "singlet", "OAc⁻": "singlet"}, "in_ωB97M-V_eV": {"adiabatic ionisation energy, to OAc⁺ (rearranged)": 7.61, "adiabatic electron affinity": 3.23}, "notes": ["OAc⁺ has 1 stretched or broken C–C bond (2.47 Å) and 1 new C–O contact at a bonding distance (1.56 Å).", "In the search's def2-SVP, the lowest form with the neutral's bonds is a triplet 3.3 eV higher, which may not be a minimum."]}], "thresholds": [{"bond dissociation energy at 0 K": "Ir(OAc)2 → Ir(OAc) + OAc", "eV": {"ωB97M-V": 5.12, "PBE0-D3(BJ)": 4.96, "r²SCAN-D4": 4.93, "B2GP-PLYP-D3(BJ)": 5.09}, "agreement": "They agree on its sign, and span 0.19 eV (4% of ωB97M-V's).", "of_which_eV": {"zero-point": -0.16, "spin–orbit": -0.19}}, {"dissociative ionisation": "e⁻ + Ir(OAc)2 → Ir(OAc)⁺ + OAc + 2 e⁻", "eV": {"ωB97M-V": 12.73, "PBE0-D3(BJ)": 12.54, "r²SCAN-D4": 12.56, "B2GP-PLYP-D3(BJ)": 12.74}, "agreement": "They agree on its sign, and span 0.20 eV (2% of ωB97M-V's).", "of_which_eV": {"zero-point": -0.14, "spin–orbit": -0.14}, "dissociation_energy_of_Ir(OAc)2⁺_into_these_in_ωB97M-V_eV": 4.75}, {"dissociative ionisation": "e⁻ + Ir(OAc)2 → Ir(OAc) + OAc⁺ (rearranged) + 2 e⁻", "eV": {"ωB97M-V": 12.72, "PBE0-D3(BJ)": 12.84, "r²SCAN-D4": 12.94, "B2GP-PLYP-D3(BJ)": 12.72}, "agreement": "They agree on its sign, and span 0.22 eV (2% of ωB97M-V's).", "of_which_eV": {"zero-point": -0.07, "spin–orbit": -0.19}, "dissociation_energy_of_Ir(OAc)2⁺_into_these_in_ωB97M-V_eV": 4.75}, {"dissociative attachment": "e⁻ + Ir(OAc)2 → Ir(OAc)⁻ (rearranged) + OAc", "eV": {"ωB97M-V": 3.37, "PBE0-D3(BJ)": 3.13, "r²SCAN-D4": 3.04, "B2GP-PLYP-D3(BJ)": 3.25}, "agreement": "They agree on its sign, and span 0.33 eV (10% of ωB97M-V's).", "of_which_eV": {"zero-point": -0.17, "spin–orbit": -0.26}, "dissociation_energy_of_Ir(OAc)2⁻_into_these_in_ωB97M-V_eV": 4.53}, {"dissociative attachment": "e⁻ + Ir(OAc)2 → Ir(OAc) + OAc⁻", "eV": {"ωB97M-V": 1.89, "PBE0-D3(BJ)": 1.95, "r²SCAN-D4": 2.06, "B2GP-PLYP-D3(BJ)": 1.93}, "agreement": "They agree on its sign, and span 0.17 eV (9% of ωB97M-V's).", "of_which_eV": {"zero-point": -0.13, "spin–orbit": -0.19}, "dissociation_energy_of_Ir(OAc)2⁻_into_these_in_ωB97M-V_eV": 3.05}, {"ion pair": "e⁻ + Ir(OAc)2 → Ir(OAc)⁺ + OAc⁻ + e⁻", "eV": {"ωB97M-V": 9.5, "PBE0-D3(BJ)": 9.52, "r²SCAN-D4": 9.69, "B2GP-PLYP-D3(BJ)": 9.57}, "agreement": "They agree on its sign, and span 0.19 eV (2% of ωB97M-V's).", "of_which_eV": {"zero-point": -0.11, "spin–orbit": -0.14}}]}], "notes": ["In ωB97M-V the lowest dissociative ionisation here is e⁻ + Ir(OAc)2 → Ir(OAc) + OAc⁺ (rearranged) + 2 e⁻, at 12.72 eV. Another is lower in PBE0-D3(BJ) and r²SCAN-D4.", "Of the thresholds given, the lowest whose ion keeps its own bonds is e⁻ + Ir(OAc)2 → Ir(OAc)⁺ + OAc + 2 e⁻, at 12.73 eV.", "In ωB97M-V the lowest dissociative attachment here is e⁻ + Ir(OAc)2 → Ir(OAc) + OAc⁻, at 1.89 eV. It's the lowest in the other methods too."]}, "structures": [{"species": "Ir(OAc)2", "spin": "doublet", "⟨S²⟩_in_ωB97M-V": 0.75, "in_ωB97X-D3(BJ)": {"parts": [{"part": "Ir", "count": 1, "Hirshfeld_charge_e": 0.23, "Hirshfeld_spin": 0.93}, {"part": "OAc", "count": 2, "distances_Å": {"Ir–O": [2.051, 2.051]}, "Hirshfeld_charge_e": -0.12, "Hirshfeld_spin": 0.04}], "angles_degrees": {"O–Ir–O": [63, 117, 180]}, "zero_point_energy_eV": 2.837, "atoms_Å": "Ir 0.000 0.000 0.000; O 0.329 1.948 0.552; C -0.563 1.867 1.460; C -0.881 3.000 2.381; O -1.141 0.732 1.538; H -0.683 3.958 1.883; H -0.229 2.924 3.265; H -1.926 2.937 2.711; O -0.332 -1.946 -0.555; C 0.562 -1.867 -1.462; C 0.883 -2.999 -2.381; O 1.141 -0.732 -1.539; H 0.645 -3.957 -1.899; H 0.265 -2.898 -3.287; H 1.940 -2.959 -2.675"}}, {"species": "Ir(OAc)2⁺", "spin": "triplet", "⟨S²⟩_in_ωB97M-V": 2.01, "spins_relaxed": ["singlet", "triplet", "quintet"], "electronic_energies_of_other_low_spins_over_this_one_eV": {"singlet": {"ωB97M-V": 0.3, "PBE0-D3(BJ)": 0.25, "r²SCAN-D4": 0.24, "B2GP-PLYP-D3(BJ)": 0.35, "note": "This is a mixture of spins (⟨S²⟩ is 0.98 in ωB97M-V), so the pure singlet's gap may differ much. It's probably about twice as large."}}, "starts_relaxed": {"by the learned potential": 48, "by DFT": 5}, "in_ωB97X-D3(BJ)": {"parts": [{"part": "Ir", "count": 1, "Hirshfeld_charge_e": 0.67, "Hirshfeld_spin": 1.71}, {"part": "OAc", "count": 2, "distances_Å": {"Ir–O": [1.996, 1.996]}, "Hirshfeld_charge_e": 0.17, "Hirshfeld_spin": 0.14}], "angles_degrees": {"O–Ir–O": [65, 115, 180]}, "zero_point_energy_eV": 2.817, "atoms_Å": "Ir 0.000 0.000 0.000; O 0.348 1.896 0.521; C -0.554 1.851 1.447; C -0.873 2.972 2.348; O -1.112 0.687 1.509; H -0.649 3.928 1.858; H -0.227 2.876 3.239; H -1.920 2.910 2.673; O -0.347 -1.896 -0.521; C 0.554 -1.851 -1.447; C 0.873 -2.970 -2.351; O 1.111 -0.685 -1.510; H 0.618 -3.926 -1.876; H 0.255 -2.850 -3.258; H 1.930 -2.925 -2.647"}}, {"species": "Ir(OAc)2⁻", "spin": "singlet", "spins_relaxed": ["singlet", "triplet"], "electronic_energies_of_other_low_spins_over_this_one_eV": {"triplet": {"ωB97M-V": 0.23, "PBE0-D3(BJ)": 0.18, "r²SCAN-D4": 0.2, "B2GP-PLYP-D3(BJ)": 0.24}}, "starts_relaxed": {"by the learned potential": 44, "by DFT": 5}, "in_ωB97X-D3(BJ)": {"parts": [{"part": "Ir", "count": 1, "Hirshfeld_charge_e": -0.2}, {"part": "OAc", "count": 2, "distances_Å": {"Ir–O": [2.13, 2.13]}, "Hirshfeld_charge_e": -0.4}], "angles_degrees": {"O–Ir–O": [61, 119, 180]}, "zero_point_energy_eV": 2.81, "atoms_Å": "Ir 0.000 0.000 0.000; O 0.305 2.025 0.586; C -0.582 1.910 1.482; C -0.900 3.055 2.415; O -1.171 0.796 1.591; H -0.683 4.016 1.928; H -0.268 2.970 3.315; H -1.953 3.011 2.727; O -0.306 -2.024 -0.587; C 0.581 -1.910 -1.483; C 0.898 -3.054 -2.418; O 1.171 -0.796 -1.591; H 0.675 -4.015 -1.934; H 0.271 -2.964 -3.320; H 1.952 -3.013 -2.725"}}], "notes_on_the_results": {"doubts": ["The singlet of Ir(OAc) lies too close to its triplet to be sure of its spin.", "The methods disagree on the spin of Ir(OAc)⁻: the quartet is lower in r²SCAN-D4 and B2GP-PLYP-D3(BJ), by up to 0.03 eV. The relaxed Ir(OAc)⁻ is taken as the doublet in every method.", "In the reference determinant of B2GP-PLYP-D3(BJ), Ir(OAc)⁻ is a mixture of spins (⟨S²⟩ is 1.17, against 0.75 for a pure doublet), which makes B2GP-PLYP-D3(BJ) less sure.", "In B2GP-PLYP-D3(BJ), Ir(OAc)2⁺ at the neutral's structure slid away from the electronic state that it started in."]}, "run_times": ["ωB97X-D3(BJ) relaxations of a neutral species, with its vibrations, and its single points in four functionals and with spin–orbit coupling, and its ions at that structure, its Hartree–Fock orbitals and its dipole in small fields, in PySCF, 2 runs (8 to 15 atoms): 1,741 to 2,453 s each on 8 vCPUs (AMD EPYC).", "search over the ions' shapes, conformers and spins, with the learned potential OrbMol-v2, 3 runs (7 to 15 atoms): 31 to 92 s each on 4 vCPUs (AMD EPYC).", "ωB97X-D3(BJ) relaxations of a cation, with its vibrations, and its single points in four functionals and with spin–orbit coupling, in PySCF, 2 runs (8 to 15 atoms): 792 to 2,166 s each on 8 vCPUs (AMD EPYC).", "ωB97X-D3(BJ) relaxations of an anion, with its vibrations, and its single points in four functionals and with spin–orbit coupling, in PySCF, 2 runs (8 to 15 atoms): 1,849 to 2,945 s each on 8 vCPUs (AMD EPYC, Intel Xeon).", "search over shapes, conformers and spins, with the learned potential OrbMol-v2 (8 atoms): 48 s on 4 vCPUs (AMD EPYC).", "ωB97X-D3(BJ) relaxations of a neutral species, with its vibrations, and its single points in four functionals and with spin–orbit coupling, and its ions at that structure, its Hartree–Fock orbitals and its dipole in small fields, in PySCF (7 atoms): 346 s on 4 vCPUs (AMD EPYC).", "ωB97X-D3(BJ) relaxations of a cation, with its vibrations, and its single points in four functionals and with spin–orbit coupling, in PySCF (7 atoms): 206 s on 4 vCPUs (AMD EPYC).", "ωB97X-D3(BJ) relaxations of an anion, with its vibrations, and its single points in four functionals and with spin–orbit coupling, in PySCF (7 atoms): 265 s on 4 vCPUs (AMD EPYC)."]}